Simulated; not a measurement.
{"formula": "SrEuSi", "space_group": "Pnma", "property": "orbital make-up of the electronic states", "method": {"name": "r²SCAN, with Löwdin's projections of the states", "program": "our DFT code", "known_error": "In our tests on 61 crystals, our DFT code and VASP agreed within 0.05 eV on a centre and 1 point on a share nine times in ten, but another choice of orbitals often changes a share by 10 to 60% of itself, and typically moves a centre by 0.1 eV, or by 0.3 for an early metal's d and 0.7 for a metal's p."}, "notes": ["Our DFT code projects the states on free atoms' orbitals, made orthogonal by Löwdin's method, and our own script averages over energy, so counts and shares are approximate.", "A shell's centre is the mean energy of the middle 80% of its filled states, over all its element's atoms, and its marks are the means around their 10% and 90% points. Its count includes its share of the bonds, so a formally empty shell has one too.", "Energies are from the valence-band top, and states are counted down to −12 eV, or −17 for Eu 5d and Si 3p. A shell may have gaps between its marks, so its centre is a mean and needn't be a level. Weight in a distant band can pull a mark far out, and the centre too.", "The shares of the highest filled and the lowest empty state are means over any states that are degenerate with them. Those within 0.3 eV can differ, since a flatter band nearby can outweigh that state.", "The rest of the states lies in shells that aren't named, such as most elements' outer s, or in no orbital, as between the atoms. Most metals' empty p shells aren't projected on, so their neighbours' counts and shares take in part of that weight.", "The empty d shell of Sr is projected on for the shares, and not for the counts.", "The d shells of Sr and Eu are wide enough to take in part of the neighbours' states, so their weight in the filled states can be too high.", "These states are calculated without spin–orbit coupling, which would split Eu 4f.", "The remaining notes are on the crystal's structure and ground state.", "r²SCAN puts Eu's filled 4f levels too high, which narrows the gap of a compound of divalent Eu or closes it, and its volume can be 5% too small.", "r²SCAN can choose the wrong magnetic order, or give one to a crystal that really has none."], "caution": "The crystal's structure or ground state is in some doubt; see the notes after the results.", "values": {"filled_shells": {"Eu 5d": {"electrons_per_atom": 1.7, "centre_eV": -2.14, "lower_mark_eV": -6.8, "upper_mark_eV": -0.7}, "Eu 4f": {"electrons_per_atom": 6.9, "centre_eV": -0.17, "lower_mark_eV": -0.3, "upper_mark_eV": -0.1}, "Si 3p": {"electrons_per_atom": 3.6, "centre_eV": -1.46, "lower_mark_eV": -2.5, "upper_mark_eV": -0.8}}, "shares_within_0.3_eV_of_the_valence_band_top_percent": {"Eu 4f": 95, "Si 3p": 2, "Eu 5d": 1, "Sr 4d": 1, "the rest": 1}, "shares_within_0.3_eV_of_the_conduction_band_bottom_percent": {"Eu 5d": 38, "Sr 4d": 32, "Eu 4f": 10, "Si 3p": 8, "the rest": 12}, "shares_of_the_highest_filled_state_percent": {"Eu 4f": 65, "Si 3p": 29, "Eu 5d": 4, "Sr 4d": 1, "the rest": 2}, "shares_of_the_lowest_empty_state_percent": {"Sr 4d": 36, "Eu 4f": 28, "Eu 5d": 21, "Si 3p": 5, "the rest": 10}}, "structure": {"cell": {"a": 8.105, "b": 4.984, "c": 9.356}, "sites": [["Sr", "4c", 0.0236, 0.25, 0.1761], ["Eu", "4c", 0.1453, 0.25, 0.5751], ["Si", "4c", 0.261, 0.25, 0.8916]], "relaxed_in": "r²SCAN", "starting_structure": "a calculated one from the Alexandria database"}, "ground_state": {"method": "r²SCAN", "program": "our DFT code", "energy_above_hull_meV_per_atom": 0, "magnetic_order": "antiferromagnetic"}, "notes_on_the_results": {"notes": ["The remaining notes are on the crystal's structure and ground state.", "In r²SCAN, a gap as narrow as this crystal's is often half the real one, or less."]}, "run_times": {"this_property": ["Our DFT code, r²SCAN single point with density of states, 2 runs (12 atoms, 140 k-points, 462-point k-mesh for the density of states, spin-polarised): 57 s to 2.0 min each on 16 vCPUs.", "Of these, the runs added for the analysis of the shells (methods run: r²SCAN) used 32 vCPU-minutes.", "Of these, the runs added for the analysis of the band edges (methods run: r²SCAN) used 15 vCPU-minutes.", "A calculation may also rest on runs that weren't added for it."]}}